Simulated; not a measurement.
{"formula": "TmTaO4", "space_group": "P2/c", "property": "elastic stiffness", "method": {"name": "r²SCAN, from the stresses under strains of about 1% with the atoms relaxed, at 0 K", "program": "our DFT code", "known_error": "In our tests of r²SCAN on semiconductors and insulators without moments, the bulk modulus was typically 6% from the measured one (167 crystals), and the shear modulus 4%, mostly too high (57)."}, "notes": ["The constants are the independent ones, in Voigt's notation, with x along a and y in the plane of a and b.", "The first three moduli are a polycrystal's, as Hill's means of Reuss's and Voigt's bounds, and they give the sound speeds and the Debye temperature. The hydrostatic bulk modulus is a single crystal's, in the limit of zero pressure. The minimum conductivity is Cahill's estimate of what vibrations alone would carry in the same solid fully disordered, at high temperature, and isn't the crystal's.", "An elastically stable crystal can still have unstable vibrations.", "With 4f held in the core, any softening from those electrons' order or their response to a strain is left out. In our tests on 19 such crystals of trivalent lanthanides, eight of them elements, the bulk modulus was typically 4% from the measured one.", "The values leave out spin–orbit coupling.", "The remaining notes are on the crystal's structure and ground state.", "Tm is calculated as trivalent, with its 4f electrons held in the core, so their moment and levels are left out. Its PAW file is pslibrary's, regenerated with an added f projector that was set by agreement with VASP.", "Tm's empty 4f level may really lie below the conduction band, and narrow the gap.", "The gap in r²SCAN is usually too narrow, unless a real 4f level lies inside it.", "The ground state's values with spin–orbit coupling are our DFT code's without it, plus the changes that VASP finds in r²SCAN, since our DFT code can't add it with our PAW files that hold 4f electrons in the core."], "structure": {"cell": {"a": 5.058, "b": 5.388, "c": 5.244, "beta": 96.21}, "sites": [["Tm", "2e", 0, 0.2339, 0.25], ["Ta", "2f", 0.5, 0.6988, 0.25], ["O", "4g", 0.2485, 0.0793, 0.5942], ["O", "4g", 0.2647, 0.437, 0.9923]], "relaxed_in": "r²SCAN", "starting_structure": "a calculated one from the Materials Project"}, "values": {"bulk_modulus_GPa": 158, "shear_modulus_GPa": 77.7, "young_modulus_GPa": 200, "poisson_ratio": 0.29, "elastically_stable": true, "elastic_constants_GPa": {"C11": 347, "C12": 89.3, "C13": 130, "C22": 183, "C23": 95.8, "C33": 350, "C44": 59.3, "C55": 79.1, "C66": 76.6, "C15": 18.8, "C25": -8.1, "C35": 15.0, "C46": -3.1}, "density_g_per_cm3": 9.67, "hydrostatic_bulk_modulus_GPa": 149, "bulk_modulus_bounds_GPa": [149, 168], "shear_modulus_bounds_GPa": [74.7, 80.6], "universal_anisotropy_index": 0.53, "bulk_over_shear_modulus": 2.04, "young_moduli_along_x_y_z_GPa": [276, 145, 274], "linear_compressibilities_along_x_y_z_per_TPa": [1.36, 4.15, 1.22], "longitudinal_sound_speed_km_per_s": 5.2, "transverse_sound_speed_km_per_s": 2.83, "mean_sound_speed_km_per_s": 3.16, "debye_temperature_K": 413, "minimum_lattice_thermal_conductivity_W_per_m_K": 1.2}, "ground_state": {"method": "r²SCAN", "program": "our DFT code", "energy_above_hull_meV_per_atom": 0, "magnetic_order_without_4f_moments": "none"}, "run_times": {"this_property": ["Our DFT code, r²SCAN relaxation in a fixed cell for the elastic constants, 9 runs (12 atoms, 126 k-points): from 8 s (2 steps) to 21 s (5 steps) on 16 vCPUs (AMD EPYC), summing to 2.1 min."]}}